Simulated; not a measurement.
{"formula": "Cd4Te3Se", "space_group": "Pmm2", "property": "point defect", "of": {"defect": "In on Cd's site", "site": ["Cd", "1a", 0, 0, 0]}, "method": {"name": "HSE06 supercell at one k-point, with the atoms held where r²SCAN+rVV10 left them after a search in PBEsol, and corrected for its size", "program": "VASP 6.6.1, with our DFT code for the band gap and the permittivities, and pydefect 0.10.1 for the correction", "known_error": "Twenty donors' levels were 0.13 eV from measured ones on average, but the eight deeper than 0.1 eV were 0.3 off and the worst 1.2."}, "notes": ["Only the nearest neighbours are listed, so longer bonds may be left out.", "A shallow level's depth isn't the hybrid's own, since the model takes its mass and permittivity from the study in r²SCAN.", "The remaining notes are on the crystal's structure and ground state.", "Without spin–orbit coupling, a narrow gap in r²SCAN+rVV10 of a compound of Sb, Te, Hg or Tl can be too wide as well as too narrow.", "With spin–orbit coupling a gap in r²SCAN+rVV10 is usually too narrow, so it needn't be nearer the real one than the gap without."], "values": {"host_band_gap_eV": 1.39, "stable_charges": [1, 0], "transition_levels": [{"charges": "+1/0", "above_valence_band_eV": 1.38, "below_conduction_band_eV": 0.01, "kind": "shallow donor"}]}, "structure": {"cell": {"a": 4.538, "b": 9.084, "c": 6.394}, "sites": [["Cd", "1a", 0, 0, 0], ["Cd", "1b", 0, 0.5, 0.0353], ["Cd", "2h", 0.5, 0.2618, 0.5], ["Te", "1c", 0.5, 0, 0.2603], ["Te", "2g", 0, 0.2581, 0.7595], ["Se", "1d", 0.5, 0.5, 0.2581]], "relaxed_in": "r²SCAN+rVV10", "starting_structure": "a calculated one from the Materials Project"}, "ground_state": {"method": "r²SCAN+rVV10", "program": "our DFT code", "energy_above_hull_meV_per_atom": 8, "magnetic_order": "none"}, "notes_on_the_results": {"notes": ["Charges from +1 to −1 were calculated, in a supercell of 48 atoms whose images lie 11.1 Å apart. There, at one mean-value k-point, away from Γ, VASP relaxed twelve defect structures with PBEsol, and then, with r²SCAN+rVV10, the best at each charge that the defect held. A relaxation stops, often at its first step in the second functional, once it is predicted to gain under 4 meV more in the first or 8 meV in the second, and that gain is counted. One that runs out of steps may have up to 50 meV left. The size correction (after Kumagai and Oba) uses a static permittivity of 10.4 to 10.5 by axis. Of three sites it is on the one that is lowest at a charge of +1, by 0.03 and 0.06 eV in PBEsol. Its other charges were started only there, and on another site its levels may differ.", "VASP then ran HSE06 on two of the defect's structures and on the perfect cell, with the atoms held. Those are the states that were stable in r²SCAN or might become so, and the hybrid hasn't tested any other charge. The valence-band top is the perfect cell's highest level, moved by r²SCAN's step from its k-point to the true top, and the gap of 1.4 eV is HSE06's by our DFT code. These values leave out spin–orbit coupling, which narrows the ground state's gap by 0.21 eV.", "As the Fermi level rises through the gap, the defect's charge goes from +1 to 0. (+1/0) is shallow: no deeper state of its electron was found, and a hydrogen-like model with a calculated band mass of 0.11 free-electron masses binds it by roughly 0.013 eV. No negative state was found to be stable in the gap.", "Counting from the valence-band top, the study from r²SCAN+rVV10's energies, in the same gap, has (+1/0) shallow, about 0.013 eV from the conduction-band bottom by a hydrogen-like model.", "At a charge of +1, it has 4 Te at 2.79 Å, where Cd had 4 Te at 2.81 Å."]}, "run_times": {"this_property": ["Our DFT code, r²SCAN single point, 2 runs (8 atoms): 12 s (36 k-points) and 19 s (140 k-points) on 4 vCPUs.", "Our DFT code, r²SCAN single point with band energies, 3 runs (8 atoms): from 8 s (36 k-points, bands at 4 k-points) to 22 s (36 k-points, bands at 78 k-points) on 4 vCPUs, summing to 50 s.", "Our DFT code, HSE06 single point with band energies (8 atoms, 72 k-points, bands at 1 k-point): 98 s on 16 vCPUs (AMD EPYC).", "Our DFT code, r²SCAN DFPT Γ-point phonons, permittivity and Born charges with their ground state (8 atoms, 96 k-points, 350-point k-mesh for the density and further k-points of its own for the field's response): 18 min on 4 vCPUs (Intel Xeon 6975P-C).", "pydefect, finite-size charge corrections, 18 runs: 2 to 3 s each on 4 vCPUs (AMD EPYC), summing to 38 s.", "Its runs, timed or not, include those on the perfect crystal, and the semilocal search for the defect's structures."]}}